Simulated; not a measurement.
{"formula": "Na2Li5Sn4", "space_group": "R-3m", "property": "Mössbauer parameters", "of": {"nucleus": "119Sn"}, "method": {"name": "r²SCAN", "program": "dft", "known_error": "In our tests its isomer shifts missed 27 measured ones by 0.12 mm/s on average, and its splittings were typically a quarter off, and too large for tin(II)."}, "notes": ["The parameters are for atoms at rest. Velocities are for the γ ray of 23.87 keV. The splitting has the sign of eQVzz, for the excited level's tabulated quadrupole moment Q of −132 mb (Stone, IAEA, INDC(NDS)-0833, 2021). A site's number counts its element's sites in the structure's order.", "The isomer shift is against CaSnO₃ or SnO₂, from the density at the nucleus by a straight line that is fitted to the measured shifts of 27 sites. How well it ranks similar crystals hasn't been tested.", "Spin–orbit coupling is left out, which can move the gradients at and beside Sn. In our tests it moved some heavy elements' by next to nothing, and Bi's in Bi₂Se₃ by over half."], "values": {"sites": {"Sn1": {"isomer_shift_mm_per_s": 2.05, "quadrupole_splitting_mm_per_s": -1.68, "Vzz_1e21_V_per_m2": 20.2, "asymmetry": 0, "Vzz_axis": "along c (towards a neighbouring Sn)"}, "Sn2": {"isomer_shift_mm_per_s": 2.3, "quadrupole_splitting_mm_per_s": 0.95, "Vzz_1e21_V_per_m2": -11.5, "asymmetry": 0, "Vzz_axis": "along c (along its bonds to Li and Sn)"}, "Sn3": {"isomer_shift_mm_per_s": 2.07, "quadrupole_splitting_mm_per_s": 0.25, "Vzz_1e21_V_per_m2": -3.01, "asymmetry": 0, "Vzz_axis": "along c (along its bonds to Li and Sn)"}, "Sn4": {"isomer_shift_mm_per_s": 2.14, "quadrupole_splitting_mm_per_s": 0.43, "Vzz_1e21_V_per_m2": -5.2, "asymmetry": 0, "Vzz_axis": "along c (along its bonds to Li and Sn)"}}, "mean_isomer_shift_mm_per_s": 2.14}, "structure": {"cell": {"a": 4.922, "c": 73.058}, "sites": [["Na", "6c", 0, 0, 0.0462], ["Na", "6c", 0, 0, 0.244], ["Li", "6c", 0, 0, 0.2018], ["Li", "6c", 0, 0, 0.2852], ["Li", "6c", 0, 0, 0.323], ["Li", "6c", 0, 0, 0.4399], ["Li", "6c", 0, 0, 0.477], ["Sn", "6c", 0, 0, 0.1198], ["Sn", "6c", 0, 0, 0.1593], ["Sn", "6c", 0, 0, 0.3616], ["Sn", "6c", 0, 0, 0.3996]], "relaxed_in": "r²SCAN", "starting_structure": "a calculated one from the Materials Project"}, "ground_state": {"method": "r²SCAN", "program": "dft", "energy_above_hull_meV_per_atom": 88, "magnetic_order": "none"}, "notes_on_the_results": {"notes": ["At Sn3, a coarser mesh of k-points changes the quadrupole splitting by 0.02 mm/s.", "By Löwdin's projections, Sn1's valence shell holds 1.59 s and 3.66 p electrons, of which the p orbital along the axis of Vzz holds 0.89 electrons, and the two across it 1.39 each on average; Sn2's valence shell holds 1.51 s and 2.92 p electrons, of which the p orbital along the axis of Vzz holds 1.03 electrons, and the two across it 0.95 each on average; Sn4's valence shell holds 1.59 s and 3.42 p electrons, of which the p orbital along the axis of Vzz holds 1.06 electrons, and the two across it 1.18 each on average. These counts move charge from anions to cations, so they compare only between sites with like neighbours, and to about 0.03 electron. In our tests such counts followed large changes of a gradient, but not always those of about 10%. In a few test crystals an s electron was worth about +3.6 mm/s of shift, and a p electron −0.4."]}, "run_times": {"this_property": ["r²SCAN single point with electric field gradients, 2 runs (22 atoms): 13 s (200 k-points) and 16 s (392 k-points) on 16 vCPUs (AMD EPYC).", "r²SCAN single point (22 atoms, 200 k-points): 16 s on 16 vCPUs (AMD EPYC).", "Together these used 12 vCPU-minutes."]}}